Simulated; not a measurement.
{"formula": "Zr3CuO", "space_group": "Cmcm", "property": "dilute substitutional solute", "of": {"solute": "La"}, "method": {"name": "r²SCAN supercell, relaxed in a fixed cell and corrected for its strain", "program": "our DFT code", "known_error": "In pure non-magnetic metals, plain r²SCAN missed 22 measured heats of solution by 0.13 eV on average and up to 0.5, 32 changes of volume by 0.6 Å³ and up to 3.8, with transition metals' the worst, and 18 bindings with a vacancy by 0.07 eV and up to 0.2, and all three heats at saturation were 0.3 to 0.7 eV too high; no compound was checked."}, "notes": ["One atom of La took the place of one of Zr or Cu or O in a supercell of 60 atoms that repeats every 10.1 Å, and the atoms were relaxed in the fixed cell. Each of four unlike sites was calculated.", "An element's sites are numbered in the order in which the structure lists them.", "The remaining notes are on the crystal's structure and ground state.", "r²SCAN binds monovalent Cu in oxides too weakly against divalent Cu and the metal, by about 0.1 eV for each Cu atom in our test against measurement. So it makes Cu₂O unstable against CuO and Cu, though the real one is stable."], "caution": "Some of these results are doubtful; see the notes after them.", "structure": {"cell": {"a": 3.366, "b": 11.081, "c": 8.811}, "sites": [["Zr", "4c", 0, 0.059, 0.25], ["Zr", "8f", 0, 0.3686, 0.054], ["Cu", "4c", 0, 0.751, 0.25], ["O", "4a", 0, 0, 0]], "relaxed_in": "r²SCAN", "starting_structure": "a calculated one from the Alexandria database"}, "values": {"replaces": "Zr", "site": ["Zr", "4c", 0, 0.059, 0.25], "heat_of_solution_from_its_element_eV": 0.79, "chemical_potential_of_the_replaced_atom_for_that_heat_from_its_element_eV": -0.15, "heat_of_solution_at_saturation_eV": 1.63, "change_of_volume_Å3_per_solute_atom": 9.7}, "ground_state": {"method": "r²SCAN", "program": "our DFT code", "energy_above_hull_meV_per_atom": 8, "magnetic_order": "none"}, "repeats": [{"of": "a solute", "report": ["La as a solute, by VASP in r²SCAN, with the atoms where our DFT code left them, and our DFT code's values in brackets: its heat of solution is 0.79 eV (0.79), its heat at saturation is 1.62 eV (1.63) and it changes the volume by 9.5 Å³ (9.7).", "Only the sites that gave those values were repeated. The repeat keeps the first calculation's atoms and supercell, so it doesn't show whether a lower form was missed, or test the supercell's size. It takes the first calculation's corrections for finer k-points and for the cell's swelling, its bulk modulus, and its chemical potentials as counted from the elements."], "run_times": {"this_calculation": ["Our DFT code, r²SCAN single point (10 atoms, 96 k-points): 7 s on 4 vCPUs (Intel Xeon 6975P-C)."]}}], "notes_on_the_results": {"notes": ["Its heat of solution on Zr1 is 0.79 eV, counted from double hcp La (space group P6_3/mmc). That is for the growth of the host that favours the solute most, with a chemical potential, counted from the element at 0 K, of −0.15 eV for Zr, in equilibrium with solid Zr₂O from OQMD and solid ZrO (structure by analogy). The heat would be 0.96 eV on Zr2, 2.38 eV on Cu and 4.89 eV on O, in the growth that favours each. So those differences needn't be site preferences. The La prefers the site of Zr1 to that of Cu by 1.61 eV where the host is grown poorest in Zr, and the site of Zr1 to that of Cu by 1.57 eV where it is poorest in Cu or O. At saturation the heat on Zr1 is 1.63 eV, with chemical potentials, counted from the elements at 0 K, of −0.82 eV for La and −0.13 eV for Zr, in equilibrium with solid Zr₂O from OQMD, solid Zr₃O from the Materials Project and solid La₂Zr₂O₇ from the Materials Project. That heat depends on how stable solid Zr₂O really is, for which only a predicted structure was used. The higher the heat at saturation, the less dissolves.", "With the La on Zr1, relaxing moves the nearest atoms: 2 O by 0.16 Å outwards; 2 Cu by 0.17 Å outwards. The La ends 0.12 Å off the site, and as nearest neighbours has 2 O at 2.50 Å and 2 Cu at 2.79 Å. By the cell's stress and the host's bulk modulus, each atom of La would swell the crystal by 9.7 Å³, or 59% of a mean atom's volume. For the fixed cell's strain, 0.03 eV has been taken off its energy there. This state has no moments, and no run started with one on the solute.", "On Zr2 the La would change the volume by +10.1 Å³, and has 2 O at 2.51 Å and 2 Cu at 2.79 Å. On Cu it would change the volume by +11.2 Å³, and has 8 Zr at 2.79 to 3.00 Å and 2 Cu at 3.34 Å. On O it would change the volume by +25.6 Å³, ends 0.90 Å off the site, and has 6 Zr at 2.54 to 3.05 Å and 1 Cu at 2.88 Å.", "No site between the atoms was calculated. Each cell was relaxed again after the La had been pushed 0.3 Å off its place, so that no symmetry could hold it. That lowered the cell's energy by 0.29 eV for the lone La on O, and the results above are for that form. A lower form may still have been missed. Zero-point motion and the entropy of vibrations are left out."]}, "run_times": {"this_property": ["Our DFT code, r²SCAN single point (10 atoms, 864 k-points): 52 s on 4 vCPUs (Intel Xeon Platinum 8259CL).", "Our DFT code, r²SCAN single point, 12 runs: from 13 s (10 atoms, 864 k-points) to 5.0 min (60 atoms, 144 k-points) on 16 vCPUs, summing to 28 min.", "Our DFT code, r²SCAN relaxation in a fixed cell, 13 runs (60 atoms, 16 k-points): from 26 s to 3.1 min (both of those: 6 steps) on 16 vCPUs, summing to 15 min.", "Its runs, timed or not, include those on the perfect crystal, but not any shared ones behind its elements' energies and its competing phases."]}}